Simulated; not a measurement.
{"material": "amorphous SiO₂/largely crystalline HfO₂ with an oxide layer of 75% Dy and 25% Ta", "family": "dipole layers between amorphous silica and largely crystalline hafnia", "design": {"dopant": "Dy", "codopant": "Ta", "share": 25}, "added_cations_1e14_per_cm2": {"Dy": 5.44, "Ta": 1.81}, "method": "Learned potentials made this structure. NEP89 quenched the two films, and PET-MAD relaxed them, and then, with every mass set to 25 u, melted the middle of the stack at 5000 K, held it at 3200 K for 4.5 ps, cooled it to 1400 K in 9 ps and then to 100 K, and relaxed it. r²SCAN in our DFT code at 500 eV (PAW, Γ point, dipole correction) then relaxed it for up to 12 steps, towards 0.12 eV/Å. Atoms tagged 0 stayed where the potentials put them, and those tagged 2 moved as one body. The undoped stacks' and crystalline oxides' values were calculated beforehand in our DFT code, with the same PAW files. A threshold shift is the vacuum step of a blank, which is the same stack with a layer of HfO₂, less this stack's. The learned potential is poor for open 4f shells, so it melted Y in place of Dy, and only the DFT relaxation tells the two apart. There Dy is trivalent, with its 4f electrons held in the core, so their levels are left out of the gap.", "check_against_measurements": "This method missed its check: for six elements, differences between mean shifts were 0.32 V off, where 0.25 was allowed and predicting no change gives 0.44. That supports a large change's direction, and not its size. The other quantities are unchecked. Measured with Dy alone, in other stacks: about −0.25 V from a 1 nm cap, of which an unknown share reached the interface (Van Elshocht et al., Journal of Vacuum Science and Technology B 27, 209, 2009).", "limits": "There is no silicon channel, gate metal or fixed charge, and the layer was put at the interface by hand. The potentials have no explicit long-range electrostatics. PET-MAD's energies favour large dipoles more than r²SCAN's do, so it probably exaggerates differences between layers. The slab's free faces can set its gap. The melt's height is fixed by an assumed volume for each oxide, which the added thickness mostly repeats.", "note": "This is one small glass. Its step scatters from glass to glass by 0.6 to 1.2 V, depending on the layer, so only the mean of many is a prediction. A state's shares are as our DFT code divides it among the atoms, and another division would give other shares.", "caution": "Some of these results are doubtful; see the notes after them.", "zero_of_the_shifts": "The blank only adds HfO₂ to HfO₂, which should shift nothing, yet its vacuum step lies 0.26 ± 0.05 V from that of the stack with no layer, for an unknown cause. So the zero of these shifts is unsure by about that much, and those from the blank were mostly more negative than the measured ones.", "threshold_shift_of_all_cells_V": {"mean": -0.302, "standard_error": 0.072, "cells": 127, "mean_from_the_stack_with_no_layer": -0.039}, "r2SCAN": {"vacuum_step_hafnia_less_silica_eV": -2.139, "slab_gap_eV": 3.643, "highest_filled_state_shares": {"O": 0.95, "Si": 0.03, "Hf": 0.0, "Dy": 0.01, "Ta": 0.0}, "lowest_empty_state_shares": {"O": 0.39, "Si": 0.0, "Hf": 0.61, "Dy": 0.0, "Ta": 0.0}, "threshold_shift_V": 0.909, "largest_force_left_eV_per_angstrom": 0.257, "dopants": {"Dy": {"effective_coordination_number": 4.81, "oxygen_bond_angstrom": 2.228, "share_of_its_oxygens_on_Si": 0.27, "share_of_its_oxygens_on_Hf": 0.45}, "Ta": {"effective_coordination_number": 4.5, "oxygen_bond_angstrom": 1.902, "share_of_its_oxygens_on_Si": 0.12, "share_of_its_oxygens_on_Hf": 0.12}}, "Si_O_Si_bridges": 45, "oxygens_on_one_Si": 6, "O_O_bonds": 0}, "structure_from_the_learned_potentials": {"cell_angstrom": [10.5, 10.5, 30.0], "elements": "O Si O O Si Si O O O O O Si O Si O Si O O Si O O O O Si Si O Si O Si O Si O O O Si Si O O Si O O O Si O Si O Si Si Si O O O Si Si O O O Si O O O O O O O Si O O O O O O O O O Hf Hf O O O O O O O O Hf O O O O O O O Hf O O O O O O Hf Hf O O O O Hf O Hf Hf O O O Hf Hf O O O O Hf O O O Hf O Hf O O O Hf Hf Hf O Hf O Hf O Hf Hf Hf Hf O O Hf O Dy O Dy Dy O Ta O Dy O O Dy O O O O O O O Ta Dy O", "tags": "1000001100100110001011011011110010101011100100010011000011100010000010102122111222221221122212122111122111111221111212211121222222222211112211111111111111111111111111", "positions_angstrom": [[8.605, 9.152, 9.883], [5.124, 1.172, 6.519], [5.323, 3.706, 8.857], [8.865, 1.651, 6.222], [7.66, 2.62, 6.741], [10.136, 1.412, 7.192], [8.071, 1.639, 12.711], [3.84, 0.618, 10.737], [8.237, 4.099, 6.489], [4.528, 6.225, 8.863], [1.195, 8.767, 13.301], [8.641, 9.618, 8.349], [7.549, 8.554, 5.498], [3.635, 1.39, 12.185], [2.865, 2.799, 12.056], [0.167, 6.698, 8.883], [8.772, 8.165, 7.647], [3.753, 8.69, 9.324], [2.947, 10.082, 9.78], [9.89, 0.076, 8.07], [9.418, 4.128, 10.414], [4.909, 1.741, 13.117], [0.75, 8.021, 8.087], [8.219, 6.819, 13.35], [1.327, 10.052, 12.405], [2.434, 0.303, 8.383], [7.384, 8.734, 10.881], [7.884, 7.872, 12.122], [1.989, 3.664, 11.038], [3.124, 4.326, 10.111], [5.025, 7.752, 8.908], [9.002, 6.321, 5.679], [6.348, 2.038, 10.604], [10.246, 2.674, 8.221], [9.176, 0.888, 13.63], [6.013, 2.256, 9.054], [0.074, 0.58, 12.751], [3.163, 4.462, 7.46], [9.955, 2.702, 9.84], [1.053, 4.783, 11.762], [6.963, 10.228, 11.351], [3.552, 1.296, 6.139], [1.809, 5.321, 7.158], [2.593, 0.446, 13.07], [9.44, 5.14, 6.707], [1.423, 5.681, 8.711], [2.34, 0.419, 6.773], [10.062, 5.331, 11.332], [8.935, 7.883, 6.038], [7.305, 10.165, 7.625], [1.684, 9.794, 10.815], [9.686, 1.986, 14.713], [4.047, 4.688, 8.852], [1.264, 8.144, 6.538], [5.156, 1.198, 8.157], [0.493, 4.634, 6.437], [6.197, 7.999, 10.027], [7.603, 1.216, 11.24], [8.95, 1.507, 10.329], [9.471, 5.82, 8.185], [0.996, 1.225, 6.367], [10.416, 8.448, 5.634], [9.119, 5.641, 12.586], [2.024, 6.709, 6.291], [6.22, 2.295, 6.029], [6.49, 9.203, 6.576], [7.465, 2.416, 8.345], [5.609, 8.139, 7.432], [10.278, 6.712, 10.45], [2.268, 9.375, 6.251], [0.983, 2.562, 10.387], [5.518, 10.246, 5.842], [4.455, 5.017, 24.453], [0.35, 5.053, 20.871], [6.94, 10.266, 22.685], [8.414, 3.266, 24.072], [9.386, 6.82, 20.376], [5.214, 8.525, 20.622], [0.182, 6.669, 18.743], [1.69, 3.263, 22.686], [4.457, 8.515, 24.449], [6.937, 3.267, 22.689], [9.662, 3.274, 22.485], [4.458, 1.516, 24.45], [5.458, 6.535, 18.734], [5.825, 5.017, 22.979], [4.415, 10.268, 22.492], [8.386, 4.95, 20.496], [7.984, 6.841, 18.867], [1.69, 6.762, 22.688], [2.015, 1.511, 24.5], [9.71, 1.518, 24.438], [8.346, 1.501, 20.371], [0.576, 5.013, 22.971], [8.377, 3.28, 18.582], [7.269, 8.517, 24.5], [2.014, 5.01, 24.501], [0.358, 1.497, 20.848], [2.067, 1.147, 17.063], [5.394, 10.486, 18.709], [1.472, 1.39, 19.006], [0.579, 8.512, 22.969], [4.411, 6.768, 22.494], [5.674, 5.01, 20.833], [8.126, 8.484, 20.715], [5.593, 1.492, 20.88], [7.095, 1.491, 18.748], [3.172, 1.794, 20.044], [6.704, 8.369, 19.014], [0.58, 1.512, 22.968], [7.27, 1.515, 24.499], [2.363, 8.607, 16.784], [7.952, 9.996, 18.758], [9.338, 10.148, 20.389], [4.534, 3.27, 20.399], [2.015, 8.514, 24.5], [0.152, 10.372, 18.834], [6.939, 6.766, 22.69], [1.692, 10.263, 22.683], [1.567, 5.254, 19.195], [5.777, 3.201, 18.825], [7.356, 5.033, 16.944], [9.708, 5.018, 24.445], [9.577, 3.244, 20.323], [9.71, 8.514, 24.44], [8.416, 6.764, 24.073], [4.41, 3.271, 22.494], [9.662, 6.767, 22.484], [7.268, 5.016, 24.503], [3.16, 3.262, 24.078], [8.416, 10.264, 24.07], [5.827, 1.515, 22.978], [9.665, 10.266, 22.484], [3.162, 10.262, 24.076], [0.234, 8.512, 20.722], [7.047, 4.963, 18.936], [2.722, 9.957, 19.161], [4.256, 6.587, 20.327], [3.162, 6.762, 24.078], [5.828, 8.516, 22.978], [4.269, 10.465, 20.371], [10.228, 8.66, 16.923], [7.819, 1.307, 16.932], [1.156, 8.542, 18.407], [8.667, 10.095, 14.378], [1.318, 1.702, 15.048], [6.476, 8.397, 16.946], [6.018, 6.26, 15.901], [3.799, 10.213, 17.089], [9.124, 7.349, 14.572], [5.038, 2.702, 14.817], [6.828, 6.317, 13.983], [0.668, 7.792, 15.097], [2.695, 4.848, 17.603], [2.952, 2.968, 14.669], [8.325, 9.589, 16.409], [4.821, 1.313, 15.988], [0.771, 3.654, 15.946], [0.658, 3.287, 18.952], [4.547, 4.553, 15.554], [1.994, 6.085, 14.968], [2.582, 7.141, 19.434], [3.167, 4.788, 20.372], [2.457, 4.536, 15.777], [8.567, 3.25, 16.204], [6.808, 3.126, 14.928]]}, "structure_after_r2SCAN": {"cell_angstrom": [10.5, 10.5, 30.0], "elements": "O Si O O Si Si O O O O O Si O Si O Si O O Si O O O O Si Si O Si O Si O Si O O O Si Si O O Si O O O Si O Si O Si Si Si O O O Si Si O O O Si O O O O O O O Si O O O O O O O O O Hf Hf O O O O O O O O Hf O O O O O O O Hf O O O O O O Hf Hf O O O O Hf O Hf Hf O O O Hf Hf O O O O Hf O O O Hf O Hf O O O Hf Hf Hf O Hf O Hf O Hf Hf Hf Hf O O Hf O Dy O Dy Dy O Ta O Dy O O Dy O O O O O O O Ta Dy O", "tags": "1000001100100110001011011011110010101011100100010011000011100010000010102122111222221221122212122111122111111221111212211121222222222211112211111111111111111111111111", "positions_angstrom": [[8.619, 9.112, 9.873], [5.124, 1.172, 6.519], [5.323, 3.706, 8.857], [8.865, 1.651, 6.222], [7.66, 2.62, 6.741], [10.136, 1.412, 7.192], [8.164, 1.514, 12.678], [3.737, 0.579, 10.693], [8.237, 4.099, 6.489], [4.528, 6.225, 8.863], [1.481, 8.638, 13.37], [8.641, 9.618, 8.349], [7.549, 8.554, 5.498], [3.54, 1.302, 12.143], [2.976, 2.811, 12.069], [0.167, 6.698, 8.883], [8.772, 8.165, 7.647], [3.753, 8.69, 9.324], [2.905, 10.021, 9.741], [9.89, 0.076, 8.07], [9.461, 4.109, 10.401], [4.895, 1.348, 13.025], [0.75, 8.021, 8.087], [8.321, 6.774, 13.322], [1.244, 9.789, 12.282], [2.434, 0.303, 8.383], [7.398, 8.688, 10.867], [7.875, 7.768, 12.087], [2.036, 3.626, 11.051], [3.126, 4.308, 10.098], [5.025, 7.752, 8.908], [9.002, 6.321, 5.679], [6.36, 2.011, 10.603], [10.246, 2.674, 8.221], [9.076, 0.421, 13.492], [6.013, 2.256, 9.054], [-0.263, -0.123, 12.434], [3.163, 4.462, 7.46], [9.986, 2.674, 9.841], [1.106, 4.762, 11.749], [6.976, 10.184, 11.319], [3.552, 1.296, 6.139], [1.809, 5.321, 7.158], [2.306, 0.461, 12.888], [9.44, 5.14, 6.707], [1.423, 5.681, 8.711], [2.34, 0.419, 6.773], [10.124, 5.299, 11.304], [8.935, 7.883, 6.038], [7.305, 10.165, 7.625], [1.668, 9.558, 10.726], [9.897, 1.265, 14.62], [4.047, 4.688, 8.852], [1.264, 8.144, 6.538], [5.156, 1.198, 8.157], [0.493, 4.634, 6.437], [6.195, 7.974, 10.025], [7.624, 1.174, 11.207], [8.953, 1.496, 10.282], [9.471, 5.82, 8.185], [0.996, 1.225, 6.367], [10.416, 8.448, 5.634], [9.218, 5.593, 12.588], [2.024, 6.709, 6.291], [6.22, 2.295, 6.029], [6.49, 9.203, 6.576], [7.465, 2.416, 8.345], [5.609, 8.139, 7.432], [10.304, 6.702, 10.458], [2.268, 9.375, 6.251], [1.008, 2.514, 10.434], [5.518, 10.246, 5.842], [4.801, 4.282, 24.304], [0.696, 4.342, 20.722], [7.286, 9.531, 22.536], [8.76, 2.532, 23.923], [9.728, 6.11, 20.234], [5.571, 7.794, 20.469], [0.505, 5.991, 18.586], [2.036, 2.528, 22.537], [4.803, 7.78, 24.3], [7.283, 2.532, 22.54], [10.008, 2.54, 22.336], [4.804, 0.781, 24.301], [5.774, 5.803, 18.553], [6.171, 4.282, 22.831], [4.761, 9.533, 22.344], [8.736, 4.234, 20.365], [8.309, 6.127, 18.742], [2.036, 6.028, 22.54], [2.361, 0.776, 24.351], [10.056, 0.783, 24.289], [8.71, 0.792, 20.212], [0.922, 4.279, 22.822], [8.718, 2.595, 18.439], [7.615, 7.782, 24.352], [2.36, 4.276, 24.352], [0.706, 0.778, 20.718], [2.39, 0.407, 16.985], [5.737, 9.788, 18.572], [1.832, 0.663, 18.918], [0.925, 7.777, 22.82], [4.757, 6.034, 22.345], [6.026, 4.282, 20.682], [8.474, 7.774, 20.582], [5.956, 0.755, 20.738], [7.433, 0.76, 18.604], [3.538, 1.055, 19.934], [7.062, 7.678, 18.886], [0.926, 0.778, 22.819], [7.616, 0.78, 24.35], [2.717, 7.88, 16.616], [8.303, 9.278, 18.601], [9.68, 9.433, 20.245], [4.9, 2.533, 20.255], [2.361, 7.779, 24.351], [0.517, 9.651, 18.732], [7.285, 6.031, 22.541], [2.038, 9.529, 22.534], [1.89, 4.567, 19.045], [6.116, 2.471, 18.677], [7.624, 4.384, 16.83], [10.054, 4.284, 24.296], [9.929, 2.534, 20.166], [10.056, 7.78, 24.292], [8.762, 6.03, 23.924], [4.756, 2.537, 22.346], [10.008, 6.032, 22.335], [7.614, 4.281, 24.354], [3.506, 2.527, 23.93], [8.762, 9.53, 23.921], [6.173, 0.781, 22.829], [10.012, 9.532, 22.335], [3.508, 9.527, 23.927], [0.58, 7.787, 20.597], [7.385, 4.246, 18.809], [3.084, 9.228, 19.01], [4.599, 5.859, 20.16], [3.508, 6.027, 23.93], [6.174, 7.782, 22.829], [4.623, 9.737, 20.226], [10.583, 8.083, 16.753], [8.137, 0.627, 16.808], [1.494, 7.846, 18.243], [8.223, 9.815, 14.23], [1.499, 1.021, 15.086], [6.721, 7.744, 16.848], [6.197, 5.646, 15.924], [4.164, 9.508, 16.948], [9.336, 7.366, 14.456], [5.222, 2.137, 14.772], [7.032, 6.186, 14.076], [1.017, 7.301, 14.937], [2.878, 4.372, 17.347], [3.114, 2.302, 14.687], [8.555, 8.869, 16.122], [5.06, 0.712, 15.915], [0.917, 3.031, 15.848], [1.035, 2.567, 18.826], [4.697, 3.99, 15.4], [2.089, 5.44, 14.636], [2.916, 6.436, 19.334], [3.539, 4.04, 20.115], [2.579, 3.958, 15.564], [8.809, 2.598, 16.095], [6.989, 2.567, 14.87]]}, "notes_on_the_results": {"known_limit": "Where our DFT code holds a lanthanide's 4f shell in the core, it uses pslibrary's PAW files with an added f projector. That projector was set by agreement with VASP, so a repeat in VASP isn't wholly independent. "}, "run_times": ["melt and quench of 2 cells with the learned potential PET-MAD, 64 runs (166 atoms): 2,088 to 6,981 s each on 4 vCPUs (AMD EPYC, Intel Xeon).", "r²SCAN relaxation in our DFT code, 127 runs (166 atoms): 126 to 1,321 s each on 16 vCPUs (AMD EPYC, Intel Xeon).", "HSE06 single point in our DFT code, 4 runs (166 atoms): 553 to 970 s each on 16 vCPUs (AMD EPYC, Intel Xeon)."]}